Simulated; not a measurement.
{"formula": "Ba3YFe2O9", "space_group": "P3m1", "property": "Bader charges", "method": {"name": "r²SCAN+U (U = 2.5 eV on Fe), with Bader's analysis of the density", "program": "our DFT code", "known_error": "In our tests on over 100 crystals, our DFT code's and VASP's mean charges of an element differed by 0.01 e in the median, and by about 0.3 e at most, in perchlorates, where our DFT code's match a calculation with all the electrons."}, "notes": ["Sites are numbered by element in the order of the structure's list, and are given only where an element's atoms differ by 0.05 e or more.", "A Bader charge is not an oxidation state: in a salt it's usually smaller, and in an alloy it also counts how the atoms share the space.", "Our own script averages the atoms' charges, and gives any maximum of the density on a bond between two like atoms of a non-metal or metalloid to those atoms.", "The remaining notes are on the crystal's structure and ground state.", "In our tests on oxides, the gap in r²SCAN with a U missed measured ones by 0.5 eV on average, and was about as often too wide as too narrow.", "r²SCAN+U can choose the wrong magnetic order, or give one to a crystal that really has none."], "caution": "The crystal's structure or ground state is in some doubt; see the notes after the results.", "values": {"mean_charges_e": {"Ba": 1.6, "Y": 2.17, "Fe": 1.95, "O": -1.21}, "charges_of_unlike_sites_e": {"Fe1": 1.98, "Fe2": 1.97, "Fe3": 1.98, "Fe4": 1.88, "O1": -1.2, "O2": -1.2, "O3": -1.08, "O4": -1.17, "O5": -1.25, "O6": -1.36}, "mean_basin_volumes_Å3": {"Ba": 22.6, "Y": 11.7, "Fe": 6.5, "O": 13.2}}, "structure": {"cell": {"a": 5.823, "c": 14.363}, "sites": [["Ba", "1a", 0, 0, 0], ["Ba", "1a", 0, 0, 0.4993], ["Ba", "1b", "1/3", "2/3", 0.1521], ["Ba", "1b", "1/3", "2/3", 0.8541], ["Ba", "1c", "2/3", "1/3", 0.3392], ["Ba", "1c", "2/3", "1/3", 0.6631], ["Y", "1a", 0, 0, 0.2484], ["Y", "1a", 0, 0, 0.7503], ["Fe", "1b", "1/3", "2/3", 0.4088], ["Fe", "1b", "1/3", "2/3", 0.5896], ["Fe", "1c", "2/3", "1/3", 0.0915], ["Fe", "1c", "2/3", "1/3", 0.9061], ["O", "3d", 0.1799, 0.8201, 0.3427], ["O", "3d", 0.1803, 0.8197, 0.6552], ["O", "3d", 0.4757, 0.5243, 0.4979], ["O", "3d", 0.52, 0.48, 0.0117], ["O", "3d", 0.8195, 0.1805, 0.1662], ["O", "3d", 0.8279, 0.1721, 0.8368]], "relaxed_in": "r²SCAN+U (U = 2.5 eV on Fe)", "starting_structure": "a guess, made by putting other elements into another crystal's structure, and relaxing or resizing it with learned potentials"}, "ground_state": {"method": "r²SCAN+U", "program": "our DFT code", "energy_above_hull_meV_per_atom": 8, "magnetic_order": "ferrimagnetic", "kind_of_order_is_decided_in_this_method": false}, "notes_on_the_results": {"notes": ["The remaining notes are on the crystal's structure and ground state.", "The crystal's relaxation began in space group P6_3/mmc with 30 atoms in the primitive cell, and didn't keep that symmetry.", "Another structure of this formula, one built by analogy with a form of Ba₃YRu₂O₉, in space group Cmc2_1, lies 6 meV per atom below the crystal.", "The magnetic order is undecided, since the states that were compared may fill their orbitals differently.", "Against the structure on which the magnetic orders were first compared, the lowest one's relaxation shifts atoms by up to 0.15 Å."]}, "run_times": {"this_property": ["Our DFT code, r²SCAN+U single point with Bader charges (30 atoms, 144 k-points, spin-polarised): 74 s on 16 vCPUs (AMD EPYC)."]}}